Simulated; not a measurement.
{"formula": "GeSb2Te4", "space_group": "R3m", "property": "point defect", "of": {"defect": "N on Te's site", "site": ["Te", "3a", 0, 0, 0.1081]}, "method": {"name": "r²SCAN+rVV10 supercell at one k-point, searched from several starting structures in PBEsol, corrected for its size, and set against HSE06's band edges", "program": "VASP 6.6.1, with our DFT code for the band edges and the permittivity, and pydefect 0.10.1 for the correction", "known_error": "Twenty-four acceptors' levels were 0.26 eV from measured ones on average, and mostly too deep; formation energies were 0.5 eV off for Schottky and Frenkel pairs, nearly all in halides, and a like calculation of neutral oxygen vacancies was 0.8 eV off."}, "notes": ["N₂ is taken as no richer than at 1000 K and 1 bar, and all else is at 0 K.", "Only the nearest neighbours are listed, so longer bonds may be left out.", "The remaining notes are on the crystal's structure and ground state.", "Without spin–orbit coupling, a narrow gap in r²SCAN+rVV10 of a compound of Sb, Te, Hg or Tl can be too wide as well as too narrow.", "With spin–orbit coupling a gap in r²SCAN+rVV10 is usually too narrow, so it needn't be nearer the real one than the gap without."], "caution": "Some of these results are doubtful; see the notes after them.", "structure": {"cell": {"a": 4.223, "c": 42.779}, "sites": [["Ge", "3a", 0, 0, 0], ["Sb", "3a", 0, 0, 0.2422], ["Sb", "3a", 0, 0, 0.4816], ["Te", "3a", 0, 0, 0.1081], ["Te", "3a", 0, 0, 0.3663], ["Te", "3a", 0, 0, 0.6164], ["Te", "3a", 0, 0, 0.8624]], "relaxed_in": "r²SCAN+rVV10", "starting_structure": "a calculated one from the Materials Project"}, "values": {"host_band_gap_eV": 0.4, "stable_charges": [0, -1], "transition_levels": [{"charges": "0/-1", "above_valence_band_eV": 0.0, "below_conduction_band_eV": 0.4, "kind": "shallow acceptor"}], "formation_energy_with_fermi_level_at_valence_band_top_eV": {"0": 2.47, "-1": 2.47}, "formation_energy_with_fermi_level_in_mid_gap_eV": 2.27, "growth_for_these_energies": {"favours_the_defect": "most", "chemical_potentials_from_elements_at_0_K_eV": {"N": -1.03, "Te": -0.14}, "in_equilibrium_with": ["the phases into which the crystal would decompose, in its place", "elemental Ge", "N₂ gas at 1000 K and 1 bar", "solid GeSbTe₃ (structure by analogy)", "solid GeSb₆Te₁₀ (structure by analogy)"]}}, "ground_state": {"method": "r²SCAN+rVV10", "program": "our DFT code", "energy_above_hull_meV_per_atom": 17, "magnetic_order": "none"}, "notes_on_the_results": {"notes": ["Charges from +1 to −1 were calculated, in a supercell of 49 atoms whose images lie 11.2 Å apart. There, at one mean-value k-point, away from Γ, VASP relaxed twelve defect structures with PBEsol, and then, with r²SCAN+rVV10, the best at each charge that the defect held. A relaxation stops, often at its first step in the second functional, once it is predicted to gain under 4 meV more in the first or 8 meV in the second, and that gain is counted. One that runs out of steps may have up to 50 meV left. The size correction (after Kumagai and Oba) uses a static permittivity of 23 to 141 by axis, from our DFT code's perturbation theory with r²SCAN. That functional gives this crystal a direct gap of only 0.33 eV, so the permittivity is a rough one, from a coarse k-mesh that avoids the points of high symmetry. Of three sites it is on the one that is lowest at a charge of −1, by 0.02 and 0.47 eV in PBEsol. Its other charges were started only there, and on another site its levels may differ. Of the four sites that Te has, only three were calculated.", "Aligned by the mean electrostatic potential, HSE06's valence-band top lies 0.06 eV below r²SCAN+rVV10's, and its conduction-band bottom 0.08 eV above r²SCAN+rVV10's, whose gap is 0.26 eV with the supercell's settings. Spin–orbit coupling is left out, and may narrow that gap by up to a few tenths of an eV. Unless it is said below, a deep level stays put while those edges move, so its depth changes by that edge's shift.", "The level (0/−1) is shallow: no deeper state of its hole was found by a search that began in PBEsol, and a hydrogen-like model with a calculated band mass of 0.25 free-electron masses binds it by under 0.01 eV.", "At a charge of −1, it has 3 Sb at 2.13 Å, where Te had 3 Sb at 2.98 Å, and lies 1.0 Å off the site.", "These energies put the crystal 17 meV per atom above its competing phases of other formulas, which is within the functional's error, so it is taken as level with them, which narrows the chemical potentials' range or fixes them.", "With the Fermi level at the valence-band top, the formation energy is 4.32 eV at a charge of +1. By these runs that charge is never stable, and in a larger cell the defect may not keep it.", "The remaining notes are on the crystal's structure and ground state.", "The crystal's relaxation moved far from the starting structure.", "Another structure of this formula, one from Alexandria in space group R-3m, lies 9 meV per atom below the crystal."]}, "run_times": {"this_property": ["Our DFT code, r²SCAN single point, 2 runs (7 atoms): 5 s (49 k-points) and 11 s (196 k-points) on 4 vCPUs (AMD EPYC).", "Our DFT code, r²SCAN single point with band energies, 7 runs (7 atoms): from 9 s (100 k-points, bands at 4 k-points) to 18 s (121 k-points, bands at 88 k-points) on 4 vCPUs (AMD EPYC), summing to 84 s.", "Our DFT code, HSE06 single point with band energies, 2 runs (7 atoms, 100 k-points): 30 min (bands at 3 k-points) and 34 min (bands at 5 k-points) on 16 vCPUs (AMD EPYC).", "Our DFT code, r²SCAN DFPT permittivity and Born charges with their ground state (7 atoms, 49 k-points): 7.0 min on 4 vCPUs (AMD EPYC).", "Our DFT code, r²SCAN DFPT Γ-point phonons with their ground state (7 atoms, 49 k-points): 7.3 min on 16 vCPUs (AMD EPYC).", "pydefect, finite-size charge corrections, 11 runs: 2 to 3 s each on 4 vCPUs, summing to 25 s.", "Its runs, timed or not, include those on the perfect crystal, and any on an element, but not those behind its hull of competing phases."]}}